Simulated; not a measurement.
{"formula": "Nb8PdGe2Sb4", "space_group": "I-42m", "property": "Bader charges", "method": {"name": "r²SCAN, with Bader's analysis of the density", "program": "our DFT code", "known_error": "In our tests on over 100 crystals, our DFT code's and VASP's mean charges of an element differed by 0.01 e in the median, and by about 0.3 e at most, in perchlorates, where our DFT code's match a calculation with all the electrons."}, "notes": ["A Bader charge is not an oxidation state: in a salt it's usually smaller, and in an alloy it also counts how the atoms share the space.", "Our own script averages the atoms' charges, and gives any maximum of the density on a bond between two like atoms of a non-metal or metalloid to those atoms.", "Electrons between the atoms, as in an electride, count as an atom's unless the density has a maximum there.", "The values leave out spin–orbit coupling."], "structure": {"cell": {"a": 10.525, "c": 5.04}, "sites": [["Nb", "16j", 0.0819, 0.2884, 0.2444], ["Pd", "2a", 0, 0, 0], ["Ge", "4c", 0, 0.5, 0], ["Sb", "8i", 0.1521, 0.1521, 0.7267]], "relaxed_in": "r²SCAN", "starting_structure": "a calculated one, made by putting other elements into a structure from the Materials Project or the Crystallography Open Database and relaxing it with the learned potential PET-OMat"}, "values": {"mean_charges_e": {"Nb": 0.74, "Pd": -0.5, "Ge": -1.06, "Sb": -0.82}, "mean_basin_volumes_Å3": {"Nb": 16.1, "Pd": 20.2, "Ge": 16.7, "Sb": 24.3}}, "ground_state": {"method": "r²SCAN", "program": "our DFT code", "energy_above_hull_meV_per_atom": 19, "magnetic_order": "none"}, "run_times": {"this_property": ["Our DFT code, r²SCAN single point with Bader charges (15 atoms, 320 k-points): 99 s on 4 vCPUs (Intel Xeon)."]}}